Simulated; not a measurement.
{"formula": "MnFe2O4", "space_group": "Fd-3m", "property": "surface energy and band edges", "of": {"face": "(1 1 0)", "termination": "half a plane of Fe, with O at 0.13 Å beneath it as cut"}, "method": {"name": "r²SCAN+U (U = 1.7 eV on Mn and 2.5 eV on Fe) on a slab, with HSE06 for the band edges that are marked so", "program": "dft", "known_error": "Magnets with a gap are untested, and on ten faces of other crystals ionisation energies were on average 0.8 eV too low in r²SCAN and 0.4 eV off in HSE06, and up to 1.7 and 1.1 too low. No slab in those tests had a U."}, "notes": ["The slab was started in the crystal's magnetic order, and no other was tried at the face.", "The band edges are the crystal's own, and leave out the face's states in the gap.", "The moments are sizes, for each element's outermost atoms, however deep those lie. Each is within a sphere whose radius is about 0.4 of its atom's shortest bond, so a change in that bond at the face changes the value by that alone.", "The cut leaves half of one plane on each side, and a face that ends in a whole plane can have very different values.", "The cut breaks 11.7 Fe–O (2.04 Å) and 7.8 Mn–O (2.01 Å) bonds per nm², for the two new faces together.", "With a U, the d or f electrons at a face may have several states, and no other was sought.", "The slab is bare and stoichiometric. A learned potential (PET-OMat) chose its cut and starting positions, from which r²SCAN+U relaxed it, with its middle held. A reconstruction may have been missed.", "The remaining notes are on the crystal's structure and ground state.", "In our tests on oxides, the gap in r²SCAN with a U missed measured ones by 0.5 eV on average, and was about as often too wide as too narrow.", "r²SCAN+U can choose the wrong magnetic order, or give one to a crystal that really has none."], "caution": "Some of these results are doubtful; see the notes after them.", "structure": {"origin_choice": 2, "cell": {"a": 8.533}, "sites": [["Mn", "8a", 0.125, 0.125, 0.125], ["Fe", "16d", 0.5, 0.5, 0.5], ["O", "32e", 0.2613, 0.2613, 0.2613]], "relaxed_in": "r²SCAN+U (U = 1.7 eV on Mn and 2.5 eV on Fe)", "starting_structure": "a calculated one from the Materials Project", "slab": {"atoms": 84, "thickness_A": 18.1, "surface_cell": {"a": 6.03, "b": 8.53, "gamma": 90.0}}}, "values": {"surface_energy_J_per_m2": 1.58, "ionisation_energy_eV": 5.62, "electron_affinity_eV": 4.59, "ionisation_energy_hse06_eV": 6.05, "electron_affinity_hse06_eV": 4.42, "gap_at_face_eV": 0.69, "filled_surface_states_above_valence_top_eV": 0.34, "tensile_surface_stress_averaged_over_directions_N_per_m": 0.6, "outer_atoms_move_out_from_slab_middle_A": {"Fe": -0.41}, "moment_within_spheres_of_topmost_atoms_μB": {"Fe": 3.36, "Mn": {"least": 3.21, "greatest": 3.84}}, "their_moment_within_spheres_in_the_crystal_μB": {"Fe": 3.99, "Mn": 3.93}}, "ground_state": {"method": "r²SCAN+U", "program": "dft", "energy_above_hull_meV_per_atom": 0, "magnetic_order": "ferrimagnetic"}, "notes_on_the_results": {"notes": ["Those differ slightly, which adds to the error of any difference between the runs, and can by itself fail a check.", "Relaxing forms new Mn–O bonds of 1.86 Å in place of severed ones.", "It moves O atoms by up to 1.9 Å, so the values are of a face that has rearranged, and may no longer end as it was cut."]}, "run_times": {"this_property": ["The learned potential PET-OMat, first guess at the structure, which DFT may not use (14 atoms): 7 s on 4 vCPUs (Intel Xeon).", "The learned potential PET-OMat, screening and relaxations of candidate slabs, 4 runs: from 92 s (at most 96 atoms, 1 face) to 4.8 min (at most 96 atoms, 7 faces) on 16 vCPUs (AMD EPYC), summing to 11 min.", "r²SCAN+U single point, 21 runs (spin-polarised): from 27 s (28 atoms, 105 k-points) to 17 min (140 atoms, 45 k-points, cell with vacuum) on 16 vCPUs (AMD EPYC), summing to 61 min.", "r²SCAN+U single point, 8 runs (spin-polarised): from 14 s (14 atoms, 80 k-points) to 6.4 min (56 atoms, 20 k-points, cell with vacuum) on 4 vCPUs, summing to 12 min.", "r²SCAN+U relaxation in a fixed cell (84 atoms, 6 k-points, spin-polarised, cell with vacuum, 5 steps): 8 s on one H100 GPU.", "r²SCAN+U relaxation in a fixed cell, 5 runs (spin-polarised, cell with vacuum): from 80 s (84 atoms, 4 k-points, 5 steps) to 4.9 min (140 atoms, 6 k-points, 5 steps) on 16 vCPUs (AMD EPYC), summing to 16 min.", "r²SCAN+U relaxation in a fixed cell (56 atoms, 6 k-points, spin-polarised, cell with vacuum, 6 steps): 2.9 min on 4 vCPUs (Intel Xeon 6975P-C).", "r²SCAN+U single point with band energies, 4 runs (spin-polarised, cell with vacuum): from 5.6 min (84 atoms, 20 k-points, bands at 20 k-points) to 9.1 min (140 atoms, 8 k-points, bands at 14 k-points) on 16 vCPUs (AMD EPYC), summing to 31 min.", "r²SCAN+U single point with band energies (14 atoms, 4×4×4 k-mesh, bands at 1 k-point, spin-polarised): 9 s on 4 vCPUs (AMD EPYC).", "HSE06 single point (14 atoms, 4×4×4 k-mesh, spin-polarised): 25 s on 16 vCPUs (AMD EPYC).", "HSE06 single point, 3 runs (spin-polarised, cell with vacuum): from 2.7 min (84 atoms, 2 k-points) to 5.5 min (84 atoms, 4 k-points) on 16 vCPUs (AMD EPYC), summing to 11 min.", "HSE06 single point (84 atoms, 6 k-points, spin-polarised, cell with vacuum): 7.9 min on 32 vCPUs (AMD EPYC).", "r²SCAN+U relaxation in a fixed cell (140 atoms, 12 k-points, spin-polarised, cell with vacuum, 4 steps): 33 min on 32 vCPUs (AMD EPYC).", "r²SCAN+U single point (84 atoms, 12 k-points, spin-polarised, cell with vacuum): 12 min on 16 vCPUs (AMD EPYC).", "r²SCAN+U single point (84 atoms, 63 k-points, spin-polarised, cell with vacuum): 35 min on 32 vCPUs (AMD EPYC).", "Together these used 80 vCPU-hours and 8 s of an H100.", "These runs were for 7 cuts of its faces together."]}}